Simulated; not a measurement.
{"formula": "GaAl7N8", "space_group": "Cm", "property": "a dopant's or impurity's charge states, levels and formation energy", "of": {"defect": "Cd on Al's site", "site": ["Al", "2a", 0.5827, 0, 0.666]}, "series": ["Guests on Al's site in GaAl7N8 (Cm)", "Cd on Al's site in different crystals"], "results": {"r²SCAN": {"method": {"name": "r²SCAN supercell at one k-point, searched from several starting structures in PBEsol, corrected for its size, and set against HSE06's band edges, with the energies of the states that are stable or nearly so from a larger supercell of 128 atoms", "program": "VASP 6.6.1 for the supercells and the alignment of the band edges, and our DFT code for the host's permittivities, gap in HSE06 and competing phases, with our own scripts for the search, the relaxations and the size correction", "known_error": "As it's run here, 23 levels of single acceptors were 0.20 eV from measured ones on average, or 48% of their mean depth, and mostly too deep. It gave no value for 1 more, which may be the harder ones. The tests of the method as it's run here weren't blind: the calculation, and our rules for which values count, were refined after results on those cases had been seen, though nothing was fitted to them. With earlier builds and no larger supercell, a blind test missed our pass mark on 15 acceptors, whose depths were 0.20 eV from measured ones on average (75% of the mean depth), and mostly too large. Localised holes have come out as much as 0.8 eV too deep, which for Zn in Ga₂O₃ was 108% of the measured depth. Formation energies were checked only for 8 interstitial 3d metals in Si, and were 0.43 eV (16%) from measured ones on average, and mostly too low.", "formation_energies": "They are VASP's, all lowered by 0.13 eV, which is our DFT code's difference from it on single points at a charge of −1, each with its own elements. That is because VASP's PAW files here are lighter."}, "values": {"host_band_gap_in_HSE06_eV": 5.23, "stable_charges": [0, -1], "further_charges_may_be_stable": true, "transition_levels": [{"charges": "0/-1", "rests_on": "the carrier's orbital in the distorted cell without it, which avoids self-interaction", "above_valence_band_eV": 1.26, "below_conduction_band_eV": 3.97, "kind": "hole localised at the defect"}], "formation_energy_with_fermi_level_at_valence_band_top_eV": {"0": 4.11, "-1": 5.36}, "formation_energy_with_fermi_level_in_mid_gap_eV": 2.75, "growth_for_these_energies": {"favours_the_defect": "most", "chemical_potentials_from_elements_at_0_K_eV": {"Cd": 0.0, "Al": -2.23}, "in_equilibrium_with": ["elemental Cd", "N₂ gas at 1000 K and 1 bar", "solid AlN from the Materials Project"]}, "unpaired_electrons": {"0": 1, "-1": 0}}, "bader_charges": {"method": "Bader's partition of r²SCAN's density in our DFT code, on VASP's structures and spins, in units of e. They are usually much smaller than formal charges.", "by_the_cell's_charge": {"−1": {"guest": 0.96, "atom_that_it_replaces": 2.5, "nearest_neighbours": [{"element": "N", "count": 4, "mean_charge": -2.26, "in_the_perfect_crystal": -2.45}]}}}, "second_code": {"method": "Our DFT code repeated the stable states in r²SCAN as single points on VASP's structures and spins, with its own PAW files and its own energies of the elements. It then searched each for a lower electronic state, with the spin free and the atoms held. The structures, the band edges, any change in a larger supercell and any hydrogen-like estimate are taken from the first calculation, so those aren't checked. For a localised carrier only the closed shell at its structure was repeated, since its energy is taken from that.", "levels_above_valence_band": {"(0/−1)": {"VASP_eV": 1.26, "difference_as_percent_of_the_gap": -0.1}}, "formation_energy_from_the_elements_in_mid_gap": {"VASP_eV": 5.1, "dft_eV": 4.97, "difference_as_percent": -2.5}, "search_by_charge": {"−1": "It found no state more than 0.05 eV lower."}}}, "HSE06": {"method": {"name": "HSE06 supercell at one k-point, with the atoms relaxed from where r²SCAN left them after a search in PBEsol, and corrected for its size, with r²SCAN's changes of energy in a larger supercell of 128 atoms", "program": "Our DFT code, after the semilocal runs in VASP 6.6.1, with our own scripts for the search, the relaxations and the size correction", "known_error": "As it's run here, 22 levels of single acceptors were 0.12 eV from measured ones on average, or 29% of their mean depth. It gave no value for 2 more, which may be the harder ones. The tests of the method as it's run here weren't blind: the calculation, and our rules for which values count, were refined after results on those cases had been seen, though nothing was fitted to them. It usually binds a localised hole less deeply than the study in r²SCAN does."}, "values": {"host_band_gap_eV": 5.23, "stable_charges": [1, 0, -1], "further_charges_may_be_stable": true, "transition_levels": [{"charges": "+1/0", "above_valence_band_eV": 0.22, "below_conduction_band_eV": 5.0}, {"charges": "0/-1", "above_valence_band_eV": 0.93, "below_conduction_band_eV": 4.3}], "capture_of_a_carrier": {"charge_before": 0, "captures": "electron", "zero_phonon_line_eV": 4.3, "relaxation_energy_eV": 0.55, "mean_phonon_energy_meV": 77, "huang_rhys_factor": 7.2, "classical_barrier_to_nonradiative_capture_eV": 6.33, "emission_peak_if_radiative_eV": 3.75, "emission_width_at_300_K_eV": 0.51}}}, "DD-RSH-CAM": {"method": {"name": "DD-RSH-CAM supercell at one k-point, with the atoms relaxed from where r²SCAN left them after a search in PBEsol, and corrected for its size, with r²SCAN's changes of energy in a larger supercell of 128 atoms", "program": "Our DFT code, after the semilocal runs in VASP 6.6.1, with our own scripts for the search, the relaxations and the size correction", "known_error": "As it's run here, 20 levels of single acceptors were 0.53 eV from measured ones on average, or 122% of their mean depth, and mostly too deep. We count that as a miss. It gave no value for 4 more, which may be the harder ones. The tests of the method as it's run here weren't blind: the calculation, and our rules for which values count, were refined after results on those cases had been seen, though nothing was fitted to them. Localised holes have come out over 1 eV too deep, which for Li in MgO is over 150% of the measured depth."}, "values": {"host_band_gap_eV": 5.99, "stable_charges": [1, 0, -1], "further_charges_may_be_stable": true, "transition_levels": [{"charges": "+1/0", "above_valence_band_eV": 0.77, "below_conduction_band_eV": 5.22}, {"charges": "0/-1", "above_valence_band_eV": 1.5, "below_conduction_band_eV": 4.49}], "capture_of_a_carrier": {"charge_before": 0, "captures": "electron", "zero_phonon_line_eV": 4.49, "relaxation_energy_eV": 0.7, "mean_phonon_energy_meV": 75, "huang_rhys_factor": 9.3, "classical_barrier_to_nonradiative_capture_eV": 5.14, "emission_peak_if_radiative_eV": 3.79, "emission_width_at_300_K_eV": 0.57}}}}, "formation_energy_from_the_elements_in_mid_gap": {"about": "The guest comes from its element at 0 K, and any atom that it replaces returns to its own, so no compound limits their chemical potentials. The Fermi level is in the middle of HSE06's gap, and each method has its own lowest charge there. The elements have r²SCAN's structures and magnetic orders in each method, but for weak moments and moves worth under 0.05 eV, and any change that r²SCAN found in a larger supercell is added in each. Unless it's noted otherwise, the r²SCAN and rev-vdW-DF2 values are VASP's, shifted by our DFT code's difference from it on single points in r²SCAN. The HSE06 value comes from the same code and supercells as its levels, with no dispersion forces. The rev-vdW-DF2 value comes from single points in VASP on r²SCAN's structures and spins, at each charge within 0.5 eV of the lowest in r²SCAN. HSE06's and rev-vdW-DF2's formation energies haven't been checked against measurements.", "r²SCAN": {"program": "VASP, shifted towards our DFT code", "charge": -1, "energy_eV": 4.97}, "HSE06": {"program": "our DFT code", "charge": -1, "energy_eV": 4.95, "by_charge_with_fermi_level_at_valence_band_top_eV": {"+1": 6.42, "0": 6.64, "−1": 7.57}}, "rev-vdW-DF2": {"program": "VASP, shifted towards our DFT code", "charge": -1, "energy_eV": 4.91}, "agreement": {"on_the_sign": "they agree", "spread_eV": 0.06, "spread_as_percent_of_the_mean_size": 1}}, "explaining_quantities": {"about": "These are for the first supercell, and the charges that came out stable, except those whose energy is only an estimate. Each functional relaxes from the last one's structure, and stops once it's predicted to gain under 8 meV more (16 in r²SCAN, after its first step), so distances may be a few hundredths of an Å off its own minimum, or still the last one's. One k-point can split bonds that should be equal, by as much as 6% for a soft centre in a narrow gap, and so a splitting of that size doesn't show a real distortion. A guest's move off its site may be false too. Orbitals are Kohn–Sham ones at the supercell's one k-point, which misses the band edges, and count from that functional's own valence-band top with no correction for the cell's charge, so they aren't transition levels. The nearest atoms needn't all be bonded.", "host_band_edges_on_r²SCAN's_structure_with_the_mean_potentials_aligned": {"r²SCAN": {"valence_band_top_eV": 0.0, "conduction_band_bottom_eV": 4.48}, "HSE06": {"valence_band_top_eV": -0.63, "conduction_band_bottom_eV": 4.59}}, "host_static_permittivity_in_r²SCAN_principal_values": [8.0, 8.0, 9.3], "r²SCAN": {"moments_and_shares": "within VASP's atomic spheres", "nearest_atoms_of_the_replaced_atom_Å": {"N": [1.89, 1.89, 1.89, 1.91]}, "by_charge": {"0": {"nearest_atoms_Å": {"N": [2.14, 2.14, 2.14, 2.22]}, "guest_off_its_site_Å": 0.04, "largest_move_of_a_host_atom_Å": 0.27, "percent_of_the_trapped_carrier_on_the_guest": 15}, "-1": {"nearest_atoms_Å": {"N": [2.18, 2.18, 2.18, 2.2]}, "guest_off_its_site_Å": 0.03, "largest_move_of_a_host_atom_Å": 0.32, "the_cell's_moment_μB": 0, "highest_filled_orbital": {"eV": 0.32, "percent_on_the_guest": 12}, "lowest_empty_orbital": {"eV": 5.33, "percent_on_the_guest": 5}}}}, "HSE06": {"moments_and_shares": "Hirshfeld's and Voronoi's, in our DFT code", "nearest_atoms_of_the_replaced_atom_Å": {"N": [1.89, 1.89, 1.89, 1.91]}, "by_charge": {"+1": {"nearest_atoms_Å": {"N": [2.09, 2.16, 2.16, 2.23]}, "guest_off_its_site_Å": 0.08, "largest_move_of_a_host_atom_Å": 0.26, "the_cell's_moment_μB": 2, "moment_on_the_guest_μB": 0.16, "highest_filled_orbital": {"eV": -0.03, "percent_on_the_guest": 8}, "lowest_empty_orbital": {"eV": 0.9, "percent_on_the_guest": 10}}, "0": {"nearest_atoms_Å": {"N": [2.12, 2.13, 2.13, 2.25]}, "guest_off_its_site_Å": 0.06, "largest_move_of_a_host_atom_Å": 0.29, "the_cell's_moment_μB": 1, "moment_on_the_guest_μB": 0.08, "highest_filled_orbital": {"eV": 0.12, "percent_on_the_guest": 9}, "lowest_empty_orbital": {"eV": 1.17, "percent_on_the_guest": 10}}, "-1": {"nearest_atoms_Å": {"N": [2.16, 2.16, 2.16, 2.18]}, "guest_off_its_site_Å": 0.03, "largest_move_of_a_host_atom_Å": 0.3, "the_cell's_moment_μB": 0, "highest_filled_orbital": {"eV": 0.3, "percent_on_the_guest": 8}, "lowest_empty_orbital": {"eV": 6.12, "percent_on_the_guest": 4}}}}, "DD-RSH-CAM": {"moments_and_shares": "Hirshfeld's and Voronoi's, in our DFT code", "nearest_atoms_of_the_replaced_atom_Å": {"N": [1.89, 1.89, 1.89, 1.91]}, "by_charge": {"+1": {"nearest_atoms_Å": {"N": [2.09, 2.18, 2.18, 2.26]}, "guest_off_its_site_Å": 0.09, "largest_move_of_a_host_atom_Å": 0.28, "the_cell's_moment_μB": 2, "moment_on_the_guest_μB": 0.12, "highest_filled_orbital": {"eV": 0.08, "percent_on_the_guest": 9}, "lowest_empty_orbital": {"eV": 2.02, "percent_on_the_guest": 10}}, "0": {"nearest_atoms_Å": {"N": [2.13, 2.13, 2.13, 2.31]}, "guest_off_its_site_Å": 0.09, "largest_move_of_a_host_atom_Å": 0.31, "the_cell's_moment_μB": 1, "moment_on_the_guest_μB": 0.06, "highest_filled_orbital": {"eV": 0.14, "percent_on_the_guest": 8}, "lowest_empty_orbital": {"eV": 2.41, "percent_on_the_guest": 9}}, "-1": {"nearest_atoms_Å": {"N": [2.16, 2.17, 2.17, 2.19]}, "guest_off_its_site_Å": 0.02, "largest_move_of_a_host_atom_Å": 0.3, "the_cell's_moment_μB": 0, "highest_filled_orbital": {"eV": 0.3, "percent_on_the_guest": 7}, "lowest_empty_orbital": {"eV": 6.97, "percent_on_the_guest": 4}}}}}, "structure": {"host": {"relaxed_in": "r²SCAN", "relaxed_by": "our DFT code", "cell": {"a": 10.019, "b": 6.231, "c": 7.364, "beta": 132.87}, "sites": [["Ga", "2a", 0, 0, 0], ["Al", "2a", 0.0854, 0, 0.6667], ["Al", "2a", 0.5012, 0, 0.0005], ["Al", "2a", 0.5827, 0, 0.666], ["Al", "4b", 0.2511, 0.2502, 0.5008], ["Al", "4b", 0.3348, 0.2494, 0.1681], ["N", "2a", 0.3109, 0, 0.0007], ["N", "2a", 0.3929, 0, 0.6667], ["N", "2a", 0.8052, 0, 1], ["N", "2a", 0.8928, 0, 0.6602], ["N", "4b", 0.0613, 0.2506, 0.5008], ["N", "4b", 0.1471, 0.2548, 0.1709]], "starting_structure": "an ordered model of a disordered alloy, made by putting other elements into a structure from the Materials Project or the Crystallography Open Database and relaxing it with the learned potential PET-OMat"}, "defect_in_r²SCAN": {"supercell_vectors_Å": [[-5.009, -6.231, -5.396], [5.009, -6.231, 5.396], [-5.01, -6.231, 5.398]], "the_16_nearest_atoms_from_the_guest_by_charge_Å": {"0": [["N", 0.56, 0.0, 2.07], ["N", 0.64, -1.77, -1.02], ["N", 0.64, 1.77, -1.02], ["N", -2.22, 0.0, 0.02], ["N", 3.06, 0.0, -0.04], ["Ga", 2.48, 0.0, 1.83], ["Al", 2.49, -1.59, -0.92], ["Al", 2.49, 1.59, -0.92], ["Al", -0.03, 1.59, -2.72], ["Al", -0.03, -1.59, -2.72], ["Al", -0.01, -3.15, 0.0], ["Al", -0.01, 3.15, -0.01], ["Al", -2.57, 1.61, -0.92], ["Al", -2.57, -1.61, -0.92], ["Al", -0.04, -1.59, 2.76], ["Al", -0.04, 1.59, 2.76]], "-1": [["N", 0.68, 0.0, 2.07], ["N", 0.74, 1.78, -1.02], ["N", 0.74, -1.78, -1.02], ["N", -2.2, 0.0, 0.02], ["Al", -2.52, 1.57, -0.89], ["Al", -2.52, -1.57, -0.89], ["Al", -2.51, 0.0, 1.83], ["Al", 0.05, 1.59, -2.7], ["Al", 0.05, -1.59, -2.71], ["Al", 0.07, 3.14, -0.01], ["Al", 0.07, -3.14, -0.01], ["Ga", 2.56, 0.0, 1.83], ["Al", 2.57, -1.58, -0.91], ["Al", 2.57, 1.58, -0.91], ["N", 3.17, 0.0, -0.03], ["Al", 0.05, 1.57, 2.76]]}}}, "notes": {"on all the methods": ["Charges from +1 to −3 were calculated, in a supercell of 64 atoms whose images lie 9.6 Å apart. There, at one mean-value k-point, away from Γ, VASP relaxed 106 defect structures with PBEsol, and then, with r²SCAN, the best at each charge that the defect held. A relaxation stops, often at its first step in the second functional, once it is predicted to gain under 4 meV more in the first or 8 meV in the second (16 after its first step), and that gain is counted. One that runs out of steps may have up to 50 meV left. The size correction (after Kumagai and Oba) uses a static permittivity of 8.0 to 9.3 by axis. Of the structures in PBEsol, 4 began from random distortions on the reported site, at a charge of −1. Where PBEsol left other forms near the best there, the lowest few were relaxed in r²SCAN too. Last, one in PBEsol began from the best structure of a nearby charge. That stage found no clearly lower state that is counted. Each of three sites of Al had its own search through the charges. The numbers here are for the site Al3, on which the defect costs least in r²SCAN, to within 0.05 eV, at a charge of 0. Of the five sites that Al has, only three were calculated.", "The levels on the other sites are only for information, and are from r²SCAN's energies in the first supercell, counted from HSE06's valence-band top.", "Only the nearest neighbours are listed, so longer bonds may be left out.", "An element's sites are numbered in the order in which the structure lists them.", "Every value leaves out spin–orbit coupling, which in r²SCAN hardly changes the host's gap.", "The host was relaxed with its symmetry kept. On a coarser k-mesh that both codes took, VASP's gap with the supercell's PAW files differs from our DFT code's in HSE06 by −0.008 eV (−0.2%), and in DD-RSH-CAM by −0.045 eV (−0.7%). The conduction-band bottom is set by our DFT code's gap, so depths below it from VASP's cells would change by as much against VASP's own.", "DD-RSH-CAM's share of exact exchange comes from the electronic permittivity in r²SCAN, and wasn't made self-consistent. Fitted to the screening in the random-phase approximation on r²SCAN's bands, its inverse range is 1.44 Å⁻¹.", "The search can still miss a lower structure. In 91 settled defects of a random sample, twelve further random starting structures at each charge that they held lowered the least energy at some Fermi level by over 0.1 eV in 11, in r²SCAN's first supercell. The median of those falls was 0.4 eV (17% of the gap), and the largest 1.9 eV. Counting unstable charges too, 27 of 424 states fell by over 0.1 eV. This record's values include no such further random structures.", "To scale any error here, 0.1 eV is 1.9% of this crystal's gap in HSE06. The tests and other runs of ours that the methods' notes cite mostly used earlier builds of the programs."], "on r²SCAN": ["Aligned by the mean electrostatic potential, HSE06's valence-band top lies 0.63 eV below r²SCAN's, and its conduction-band bottom 0.11 eV above r²SCAN's, whose gap is 4.48 eV with the supercell's settings. Unless it is said below, a deep level stays put while those edges move, so its depth changes by that edge's shift.", "With r²SCAN, VASP also relaxed the states that are stable or nearly so in a larger supercell, of 128 atoms whose images lie 11.8 Å apart, and corrected them likewise. That changed their energies by 0.00 eV at 0 with the hole trapped and +0.04 eV at −1. The results include those changes, while the structures and the relaxation that follows a capture are the first cell's. Any other charge takes the change of the nearest one that was repeated without a trapped carrier. Counting from the valence-band top, the first cell alone gave (0/−1) at 1.21 eV.", "At the level (0/−1) the hole is localised on a single N (one with 3 Al and 1 Cd neighbours). Its energy is taken from the orbital that it empties, in the distorted cell with that orbital filled, since r²SCAN would spread it out, and moves with the valence-band top from r²SCAN to HSE06. It isn't known whether the defect can turn positive, since no starting structure put a second hole into the first one's distortion.", "At a charge of −1, it has 4 N at 2.18 Å, where Al had 4 N at 1.89 Å. At a charge of 0 the defect has the localised hole. 40% of its orbital is on one N, with 15% on one Cd and 11% on another N nearby. The first N's 3 bonds to Al, of 1.84 Å, lengthen by 0.05 Å, and its bond to Cd, of 2.20 Å, lengthens by 0.02 Å.", "These energies put the crystal 2 meV per atom above its competing phases of other formulas, which is within the functional's error, so it is taken as level with them, which narrows the chemical potentials' range or fixes them.", "The following capture's numbers are only for information, and aren't settled, since the carrier is loosely trapped, and in an earlier test in GaN such a one's emission came out 0.8 eV too low, or 23% of its gap. At a charge of 0 the defect can capture an electron from the conduction-band bottom, which frees 3.97 eV. The atoms then move, by 1.0 amu^½ Å in mass-weighted distance, and give 0.47 eV to phonons, so the emission peaks at 3.50 eV. Of that relaxation, 0.22 eV is the correction for the cell's size, mostly for the ions' polarisation beyond it. The motion and its forces are only those within the cell. By the forces that set off that motion, the phonons' mean energy is 78 meV, and so the Huang–Rhys factor is 6.1. That makes the band 0.45 eV wide at half its height in the cold, and 0.48 eV at 300 K. The two states' parabolas cross 6.5 eV up, which is the classical barrier to capture without light. Any error in HSE06's gap passes into these energies.", "With the Fermi level at the valence-band top, the formation energy is 17.92 eV at a charge of −3. By these runs that charge is never stable, and in a larger cell the defect may not keep it.", "N₂ is taken as no richer than at 1000 K and 1 bar, and all else is at 0 K.", "The supercell's shape and volume were held, and the strain around this Cd reaches its images, so the formation energies may be too high or too low.", "In GaN, two holes that spread as far over their neighbours as this one still came out about 0.2 eV too deep, or 6% of its gap, in the larger supercell. HSE06 often makes so wide a gap too narrow, by a few tenths of an eV or, in the widest, by over 2 eV, so levels may lie further from one edge or both than is given, and one just inside the true gap may be missed. The edges' error also passes into the formation energies of charged states, and of those with a shallow or localised carrier.", "The chemical potentials rest on energies at 0 K in r²SCAN, by our DFT code, of the elements, the host and any competing phases, each relaxed within its symmetry and searched for lower magnetic states in small cells. Those phases were picked from lists of known and predicted crystals by earlier calculations and learned potentials' estimates, so one may have been missed. Unmeasured cells that seem to be only the host with a little of the guest weren't counted."], "on HSE06": ["Our DFT code then relaxed the perfect cell and five of the defect's structures in HSE06, on the same lattice. The perfect cell's atoms moved by up to 0.01 Å, which gained 0.01 eV, and the defect's structures were given the same moves beforehand. The valence-band top and the gap of 5.23 eV are HSE06's by our DFT code for the crystal's own cell, whose atoms were relaxed likewise, but on a k-mesh and with its symmetry kept. That hardly changed the gap.", "At each structure's end our DFT code searched for a lower electronic state, with the net spin free. The atoms were held in that search, so it can miss a state that is lower only once they have moved. For the states that count it found none more than 0.03 eV lower.", "With r²SCAN, VASP also relaxed the states that are stable or nearly so in a larger supercell, of 128 atoms whose images lie 11.8 Å apart, and corrected them likewise. That changed their energies by 0.00 eV at 0 and +0.04 eV at −1. HSE06 wasn't run in that cell, and its energies at those charges are given the same changes. Any other charge takes the change of the nearest one that was repeated without a trapped carrier. Where its own hole is spread and not trapped, that state takes the change of the one without it.", "As the Fermi level rises through the gap, the defect's charge goes from +1 to 0, then −1. (+1/0) lies 0.22 eV above the valence-band top and 5.00 eV below the conduction-band bottom. (0/−1) lies 0.93 eV above the valence-band top and 4.30 eV below the conduction-band bottom.", "Counting from the valence-band top, the study from r²SCAN's energies, in the same gap, has (0/−1) at 1.26 eV. That study's energy at a charge of 0 isn't plain r²SCAN's, whose self-interaction tends to spread a carrier. The trapped hole's energy is taken from its orbital, as calculated in the same structure without that carrier.", "At a charge of −1, it has 4 N at 2.17 Å, where Al had 4 N at 1.90 Å. At a charge of 0, with one unpaired electron and 48% of the atoms' spin on one N, it has 4 N at 2.12 to 2.25 Å, where Al had 4 N at 1.90 Å. At a charge of +1, with two unpaired electrons and 60% of the atoms' spin on three N, it has 4 N at 2.09 to 2.23 Å, where Al had 4 N at 1.90 Å.", "The defect's own relaxation in HSE06 gained 0.06 eV at +1, 0.04 eV at 0, 0.02 eV at −1 and 0.02 eV at −3. With self-interaction taken out, the study in r²SCAN traps a hole 1.26 eV from the valence-band top, at a charge of 0. Methods can differ by half an eV or more on such a carrier, even on one structure.", "At a charge of 0 the defect can capture an electron from the conduction-band bottom, which frees 4.30 eV. The atoms then move, by 1.2 amu^½ Å in mass-weighted distance, and give 0.55 eV to phonons, so the emission peaks at 3.75 eV. Of that relaxation, 0.22 eV is the correction for the cell's size, mostly for the ions' polarisation beyond it. The motion and its forces are only those within the cell. By the forces that set off that motion, the phonons' mean energy is 77 meV, and so the Huang–Rhys factor is 7.2. That makes the band 0.49 eV wide at half its height in the cold, and 0.51 eV at 300 K. The two states' parabolas cross 6.3 eV up, which is the classical barrier to capture without light. Any error in HSE06's gap passes into these energies. Stiff modes rule the phonons' mean energy, so the Huang–Rhys factor is a lower bound. This hybrid's light, as it's calculated here, wasn't checked against measurement.", "No starting structure put a second hole into the first one's distortion, so a state with two may lie lower than any here, which would deepen its level or add one.", "HSE06 often makes so wide a gap too narrow, by a few tenths of an eV or, in the widest, by over 2 eV, so levels may lie further from one edge or both than is given, and one just inside the true gap may be missed.", "The search can miss holes that are trapped on separate anions, and the hybrid was given a further start for them only where its notes say so, on one choice of atoms. So a state with several holes may lie lower than any here, by some tenths of an eV or more, which would move or add levels on the valence band's side."], "on DD-RSH-CAM": ["Our DFT code then relaxed the perfect cell and five of the defect's structures in DD-RSH-CAM, on the same lattice. The perfect cell's atoms moved by up to 0.01 Å, which gained 0.00 eV, and the defect's structures were given the same moves beforehand. The valence-band top and the gap of 5.99 eV are DD-RSH-CAM's by our DFT code for the crystal's own cell, whose atoms were relaxed likewise, but on a k-mesh and with its symmetry kept. That hardly changed the gap. DD-RSH-CAM's share of exact exchange falls from 100% at short range to 23% at long range, which is the inverse of the crystal's electronic permittivity, and is half way between at 0.3 Å.", "At each structure's end our DFT code searched for a lower electronic state, with the net spin free. The atoms were held in that search, so it can miss a state that is lower only once they have moved. For the states that count it found none more than 0.03 eV lower.", "With r²SCAN, VASP also relaxed the states that are stable or nearly so in a larger supercell, of 128 atoms whose images lie 11.8 Å apart, and corrected them likewise. That changed their energies by 0.00 eV at 0 and +0.04 eV at −1. DD-RSH-CAM wasn't run in that cell, and its energies at those charges are given the same changes. Any other charge takes the change of the nearest one that was repeated without a trapped carrier. Where its own hole is spread and not trapped, that state takes the change of the one without it.", "As the Fermi level rises through the gap, the defect's charge goes from +1 to 0, then −1. (+1/0) lies 0.77 eV above the valence-band top and 5.22 eV below the conduction-band bottom. (0/−1) lies 1.50 eV above the valence-band top and 4.49 eV below the conduction-band bottom.", "Counting from the valence-band top, the study from r²SCAN's energies, in HSE06's gap of 5.2 eV, has (0/−1) at 1.26 eV. That puts (0/−1) 3.97 eV below HSE06's conduction-band bottom. That study's energy at a charge of 0 isn't plain r²SCAN's, whose self-interaction tends to spread a carrier. The trapped hole's energy is taken from its orbital, as calculated in the same structure without that carrier.", "At a charge of −1, it has 4 N at 2.17 Å, where Al had 4 N at 1.90 Å. At a charge of 0, with one unpaired electron and 57% of the atoms' spin on one N, it has 4 N at 2.13 to 2.31 Å, where Al had 4 N at 1.90 Å. At a charge of +1, with two unpaired electrons and 69% of the atoms' spin on three N, it has 4 N at 2.09 to 2.26 Å, where Al had 4 N at 1.90 Å.", "The defect's own relaxation in DD-RSH-CAM gained 0.10 eV at +1, 0.08 eV at 0, 0.02 eV at −1 and 0.03 eV at −3. With self-interaction taken out, the study in r²SCAN traps a hole 1.26 eV from the valence-band top, at a charge of 0. Methods can differ by half an eV or more on such a carrier, even on one structure.", "At a charge of 0 the defect can capture an electron from the conduction-band bottom, which frees 4.49 eV. The atoms then move, by 1.5 amu^½ Å in mass-weighted distance, and give 0.70 eV to phonons, so the emission peaks at 3.79 eV. Of that relaxation, 0.23 eV is the correction for the cell's size, mostly for the ions' polarisation beyond it. The motion and its forces are only those within the cell. By the forces that set off that motion, the phonons' mean energy is 75 meV, and so the Huang–Rhys factor is 9.3. That makes the band 0.54 eV wide at half its height in the cold, and 0.57 eV at 300 K. The two states' parabolas cross 5.1 eV up, which is the classical barrier to capture without light. Any error in DD-RSH-CAM's gap passes into these energies. Stiff modes rule the phonons' mean energy, so the Huang–Rhys factor is a lower bound. This hybrid's light, as it's calculated here, wasn't checked against measurement.", "No starting structure put a second hole into the first one's distortion, so a state with two may lie lower than any here, which would deepen its level or add one.", "The search can miss holes that are trapped on separate anions, and the hybrid was given a further start for them only where its notes say so, on one choice of atoms. So a state with several holes may lie lower than any here, by some tenths of an eV or more, which would move or add levels on the valence band's side."]}, "run_times": ["HSE06 single point, with a search for lower states, in our DFT code, 2 runs (64 atoms): 99 to 115 s each on 8 vCPUs (AMD EPYC, Intel Xeon).", "HSE06 relaxation, with a search for lower states, in our DFT code, 6 runs (64 atoms): 53 to 771 s each on 8 vCPUs (AMD EPYC, Intel Xeon).", "HSE06 band edges of the host in our DFT code (16 atoms): 16 s on 16 vCPUs (AMD EPYC).", "HSE06 relaxation of the host's own cell in our DFT code (16 atoms): 155 s on 8 vCPUs (Intel Xeon).", "HSE06 band edges of the host in our DFT code (16 atoms): 84 s on 8 vCPUs (Intel Xeon).", "DD-RSH-CAM single point, with a search for lower states, in our DFT code, 2 runs (64 atoms): 124 to 146 s each on 8 vCPUs (AMD EPYC, Intel Xeon).", "DD-RSH-CAM relaxation, with a search for lower states, in our DFT code, 6 runs (64 atoms): 70 to 1,050 s each on 8 vCPUs (AMD EPYC, Intel Xeon).", "DD-RSH-CAM band edges of the host in our DFT code (16 atoms): 28 s on 16 vCPUs (AMD EPYC).", "DD-RSH-CAM relaxation of the host's own cell in our DFT code (16 atoms): 94 s on 8 vCPUs (AMD EPYC).", "DD-RSH-CAM band edges of the host in our DFT code (16 atoms): 79 s on 8 vCPUs (AMD EPYC).", "HSE06 single point of a reference in our DFT code, 2 runs (1 to 2 atoms): 12 to 33 s each on 8 vCPUs (AMD EPYC).", "r²SCAN single point, with a search for lower states, in our DFT code, 3 runs (64 atoms): 20 to 88 s each on 8 vCPUs (AMD EPYC, Intel Xeon).", "r²SCAN single point of a reference in our DFT code, 2 runs (1 to 2 atoms): 3 to 4 s each on 8 vCPUs (AMD EPYC)."]}